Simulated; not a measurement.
{"title": "The resistivity that dilute H adds to Ni2Si", "method": "Plane-wave PAW DFT in our DFT code, at 570 eV with a Fermi–Dirac smearing of 0.1 eV. In a small cell of 72 sites, r²SCAN relaxed each defect from one or more shaken starts with no symmetry, and the lowest end was searched for lower electronic and magnetic states in each functional but LAK, which is run without spin, and only where r²SCAN finds no moment. A moment that gains under 0.01 eV is dropped. That form, and up to two within 0.2 eV of it, were then relaxed with their symmetry held in a large cell of 192 sites at the crystal's own lattice, which chose between them. The resistivity is that of a lone defect in the infinite metal, to all orders in the large cell's self-consistent potential (on 3×3×3 k-points), and is averaged over its equivalent sites and orientations. One at.% is one defect for each 100 of the crystal's atoms. PBEsol, RPBE and LAK take the same structure, scaled to their own volume of the crystal. It's the cold, dilute limit, with no phonons, clusters or Kondo effect, and with no spin–orbit coupling unless that is named.", "our tests": "In our r²SCAN tests on about ten symmetric defects in six good metals, a denser mesh or a smearing of 0.04 eV changed the resistivity by at most 2%, and a cell of half the size by at most 4% (or 5% for one very weak scatterer). On 28 impurities' places, about twice as many fresh starts of the same kinds found nothing lower by more than about 0.01 eV, but other kinds of start often did. The functionals' spread is no bound on the error. Every guest between the sites also had a separate search, which began with it in a host atom's place. That found a lower form for about one in twelve, all in compounds, and their records give that form or tell of it. About half of all the guests between the sites also had a wider search in VASP, which led to a form lower than ours for about 4% of them, so some of the rest probably have one too. Where H, B, C, N, O, F, P, S, Cl or Ar stands for a host atom, it was also searched from farther off that site. That found a lower form or pair at about one site in five, as their records say. Other guests had that search only in a few roomy hosts. About 600 of the searched sites also had a wider search in VASP, which led to a still lower form or pair at about 4% of them, so some of the rest probably have one too.", "lab check": "This method passed its lab check on elemental metals. The main method differed from the measured residual resistivities of 67 solutes and vacancies, in 12 elemental metals, by 30% on average, where our limit for passing is 35%. The 6 vacancies were off by a factor of 1.6 on average (5 too high), and the 12 solutes in cobalt by a factor of 1.6 on average (11 too low). The worst was a magnetic solute, too low by a factor of 4.9 in r²SCAN, but within a quarter in three other functionals. The main method differed from 6 less certain values, among them Ru's only two, by a factor of 2.3 on average. We found no measurement for Rh, Ir or a compound.", "host": {"formula": "Ni2Si", "structure": "δ phase", "space group": "Pnma (62)", "a, b and c in r²SCAN, Å": [4.929, 3.699, 7.012]}, "defects": [{"defect": "H between the sites", "the added resistivity in the dilute limit, in µΩ·cm per at.%, as a mean over directions": {"r²SCAN": 1.3, "PBEsol": 1.26, "RPBE": 1.29, "LAK": 1.4}, "the methods' range, as % of their mean": 11, "that resistivity along each axis, in r²SCAN": {"a": 1.19, "b": 1.11, "c": 1.6}, "that resistivity from the small cell, in r²SCAN": {"relaxed": 1.37}, "the relaxed defect, in r²SCAN": {"nearest atoms' distances from it, Å (and those of their sites in the perfect crystal)": ["1 Ni at 1.63 (1.57)", "1 Ni at 1.70 (1.67)", "2 Ni at 1.87 (1.89)", "1 Si at 1.89 (1.74)", "1 Ni at 1.96 (1.97)"], "largest move of a host atom, Å": 0.15, "swelling of the crystal at a fixed number of sites, Å³, from the stress": 2.8, "Bader charge, e": -0.26, "host atoms' median Bader charges, e": {"Si": 0.56}}, "search": {"starts": 7, "of which ended in this form": 4, "next lowest ends, in r²SCAN": [{"eV higher, in the small cell": 0.25, "nearest atoms": {"Ni": 3, "Si": 2}, "shortest distance, Å": 1.68}, {"eV higher, in the small cell": 0.36, "nearest atoms": {"Ni": 3, "Si": 2}, "shortest distance, Å": 1.59}, {"eV higher, in the small cell": 0.38, "nearest atoms": {"Ni": 3, "Si": 1}, "shortest distance, Å": 1.56}]}}, {"defect": "H bound to a vacancy on the Si site", "the added resistivity in the dilute limit, in µΩ·cm per at.%, as a mean over directions": {"r²SCAN": 15.1, "PBEsol": 14.9, "RPBE": 15.4, "LAK": 15.3}, "the methods' range, as % of their mean": 3, "that resistivity along each axis, in r²SCAN": {"a": 13.6, "b": 14.7, "c": 16.9}, "that resistivity from the small cell, in r²SCAN": {"relaxed": 14.6, "with the host's atoms left on their sites": 15.8}, "the relaxed defect, in r²SCAN": {"nearest atoms' distances from it, Å (and those of their sites in the perfect crystal)": ["1 Ni at 1.79 (1.76)", "1 Ni at 1.79 (1.89)", "2 Ni at 1.80 (1.85)", "1 Ni at 2.02 (2.02)"], "largest move of a host atom, Å": 0.13, "distance from the site's middle, Å": 1.28, "swelling of the crystal at a fixed number of sites, Å³, from the stress": -4.6, "Bader charge, e": -0.21, "host atoms' median Bader charges, e": {"Si": 0.55}}, "search": {"starts": 8, "of which ended in this form": 2, "next lowest ends, in r²SCAN": [{"eV higher, in the large cell": 0.04, "nearest atoms": {"Ni": 3}, "shortest distance, Å": 1.68}, {"eV higher, in the large cell": 0.04, "nearest atoms": {"Ni": 3}, "shortest distance, Å": 1.68}, {"eV higher, in the small cell": 0.94, "nearest atoms": {"Ni": 4}, "shortest distance, Å": 1.63}]}}, {"defect": "H bound to a vacancy on the Ni site 4c (number 1)", "the added resistivity in the dilute limit, in µΩ·cm per at.%, as a mean over directions": {"r²SCAN": 11.5, "PBEsol": 11.2, "RPBE": 11.3, "LAK": 12.0}, "the methods' range, as % of their mean": 7, "that resistivity along each axis, in r²SCAN": {"a": 10.4, "b": 11.0, "c": 12.9}, "that resistivity from the small cell, in r²SCAN": {"relaxed": 11.6, "with the host's atoms left on their sites": 10.7}, "the relaxed defect, in r²SCAN": {"nearest atoms' distances from it, Å (and those of their sites in the perfect crystal)": ["1 Ni at 1.59 (1.66)", "1 Ni at 1.60 (1.65)"], "largest move of a host atom, Å": 0.09, "distance from the site's middle, Å": 1.19, "swelling of the crystal at a fixed number of sites, Å³, from the stress": -1.2, "Bader charge, e": -0.19, "host atoms' median Bader charges, e": {"Si": 0.55}}, "search": {"starts": 7, "of which ended in this form": 4, "next lowest ends, in r²SCAN": [{"eV higher, in the large cell": 0.14, "nearest atoms": {"Ni": 2}, "shortest distance, Å": 1.57}, {"eV higher, in the large cell": 0.16, "nearest atoms": {"Ni": 2, "Si": 1}, "shortest distance, Å": 1.58}, {"eV higher, in the small cell": 0.21, "nearest atoms": {"Ni": 2, "Si": 2}, "shortest distance, Å": 1.62}]}}, {"defect": "H bound to a vacancy on the Ni site 4c (number 2)", "the added resistivity in the dilute limit, in µΩ·cm per at.%, as a mean over directions": {"r²SCAN": 11.9, "PBEsol": 11.6, "RPBE": 11.7, "LAK": 12.6}, "the methods' range, as % of their mean": 8, "that resistivity along each axis, in r²SCAN": {"a": 9.47, "b": 11.1, "c": 15.1}, "that resistivity from the small cell, in r²SCAN": {"relaxed": 11.5, "with the host's atoms left on their sites": 11.0}, "the relaxed defect, in r²SCAN": {"nearest atoms' distances from it, Å (and those of their sites in the perfect crystal)": ["1 Ni at 1.60 (1.60)", "1 Ni at 1.63 (1.68)", "1 Si at 1.90 (1.86)"], "largest move of a host atom, Å": 0.15, "distance from the site's middle, Å": 1.25, "swelling of the crystal at a fixed number of sites, Å³, from the stress": -1.9, "Bader charge, e": -0.29, "host atoms' median Bader charges, e": {"Si": 0.56}}, "search": {"starts": 6, "of which ended in this form": 3, "next lowest ends, in r²SCAN": [{"eV higher, in the large cell": 0.09, "nearest atoms": {"Ni": 2, "Si": 1}, "shortest distance, Å": 1.6}, {"eV higher, in the large cell": 0.14, "nearest atoms": {"Ni": 2, "Si": 2}, "shortest distance, Å": 1.58}, {"eV higher, in the small cell": 0.24, "nearest atoms": {"Ni": 2, "Si": 2}, "shortest distance, Å": 1.66}]}}], "where it sits": {"about": "Each place's energy over the lowest one's, in eV, with any host atom that it replaces returned to the crystal. Vibrations are left out, and this doesn't say how much dissolves. The energies depend on the host's chemical potentials, and are given at the two outer bounds, where one of its own point defects costs nothing. A compound that forms a second phase first can stop an eV or more short of either. A functional is left out if those defects lack it, or if in it they would form by themselves. A place that is lowest at both bounds is lowest at any composition, and otherwise these don't settle it.", "at the bound that is rich in Ni": {"between the sites": {"r²SCAN": 0.72, "PBEsol": 0.54, "RPBE": 0.67}, "bound to a vacancy on the Si site": {"r²SCAN": 0.0, "PBEsol": 0.0, "RPBE": 0.0}, "bound to a vacancy on the Ni site 4c (number 1)": {"r²SCAN": 1.51, "PBEsol": 1.44, "RPBE": 1.4}, "bound to a vacancy on the Ni site 4c (number 2)": {"r²SCAN": 1.58, "PBEsol": 1.46, "RPBE": 1.46}}, "at the bound that is rich in Si": {"between the sites": {"r²SCAN": 0.33, "PBEsol": 0.19, "RPBE": 0.29}, "bound to a vacancy on the Si site": {"r²SCAN": 1.84, "PBEsol": 1.82, "RPBE": 1.66}, "bound to a vacancy on the Ni site 4c (number 1)": {"r²SCAN": 0.0, "PBEsol": 0.0, "RPBE": 0.0}, "bound to a vacancy on the Ni site 4c (number 2)": {"r²SCAN": 0.06, "PBEsol": 0.02, "RPBE": 0.06}}, "halfway between those": {"between the sites": {"r²SCAN": 0.0, "PBEsol": 0.0, "RPBE": 0.0}, "bound to a vacancy on the Si site": {"r²SCAN": 0.4, "PBEsol": 0.55, "RPBE": 0.35}, "bound to a vacancy on the Ni site 4c (number 1)": {"r²SCAN": 0.23, "PBEsol": 0.36, "RPBE": 0.22}, "bound to a vacancy on the Ni site 4c (number 2)": {"r²SCAN": 0.29, "PBEsol": 0.38, "RPBE": 0.28}}}, "series": ["The resistivity of H between the sites in conductors for wiring", "The resistivity of foreign atoms between the sites of Ni2Si", "The resistivity of H in place of an atom in conductors for wiring", "The resistivity of foreign atoms on the Si site of Ni2Si", "The resistivity of foreign atoms on the Ni site 4c (number 1) of Ni2Si", "The resistivity of foreign atoms on the Ni site 4c (number 2) of Ni2Si"], "structures, in r²SCAN": {"crystal": {"primitive vectors, Å": [[0.0, -3.699, 0.0], [-4.9287, 0.0, 0.0], [0.0, 0.0, -7.0117]], "atoms, Å": ["Si -1.0332 -2.7742 -6.2098", "Si -3.8955 -0.9247 -0.8019", "Si -3.4975 -2.7742 -4.3077", "Si -1.4312 -0.9247 -2.7039", "Ni -0.2097 -2.7742 -1.4455", "Ni -4.719 -0.9247 -5.5661", "Ni -2.6741 -2.7742 -2.0603", "Ni -2.2546 -0.9247 -4.9514", "Ni -0.8422 -2.7742 -3.9257", "Ni -4.0865 -0.9247 -3.086", "Ni -3.3066 -2.7742 -6.5918", "Ni -1.6221 -0.9247 -0.4198"], "supercell, in primitive vectors": [[0, 0, 2], [2, 2, 1], [-2, 2, -1]]}, "H between the sites": {"place in the crystal, Å": [-0.716, -0.925, -4.294], "nearest atoms, from there": ["H 0 0 0", "Ni 0.943 0 -1.327", "Ni -1.559 0 -0.683", "Ni -0.135 -1.832 0.367", "Ni -0.135 1.832 0.367", "Si -0.767 0 1.731", "Ni 1.548 0 1.202", "Si -0.315 -1.873 -1.952", "Si -0.315 1.873 -1.952", "Si 2.172 -1.861 -0.015", "Si 2.172 1.861 -0.015", "Ni -0.906 0 -3.145", "Si -2.785 -1.857 -0.013", "Si -2.785 1.857 -0.013", "Ni 0.494 -1.837 2.855", "Ni 0.494 1.837 2.855", "Ni 3.39 0 -0.656", "Ni -1.966 -1.87 2.238", "Ni -1.966 1.87 2.238", "Ni -3.349 0 1.206", "Ni 2.341 -1.85 -2.305", "Ni 2.341 1.85 -2.305", "Si 1.75 0 3.496", "Ni -2.591 -1.853 -2.297", "Ni -2.591 1.853 -2.297", "Si 1.778 0 -3.555"]}, "H bound to a vacancy on the Si site": {"place in the crystal, Å": [-1.033, -2.774, -6.21], "nearest atoms, from there": ["H -0.555 0 -1.157", "Ni -2.149 0 -0.351", "Ni 0.093 0 2.221", "Ni -0.549 -1.801 -1.21", "Ni -0.549 1.801 -1.21", "Ni 1.239 -1.838 0.678", "Ni 1.239 1.838 0.678", "Ni 0.828 0 -2.287", "Ni -1.227 -1.907 1.243", "Ni -1.227 1.907 1.243", "Ni 2.676 0 -0.371", "Si 2.347 0 1.867", "Si -2.387 0 1.894", "Si 2.009 -1.825 -1.558", "Si 2.009 1.825 -1.558", "Ni -1.638 0 -2.863", "Si 0.016 -3.669 -0.009", "Si 0.016 3.669 -0.009", "Si -2.834 -1.836 -1.587", "Si -2.834 1.836 -1.587", "Si -0.419 -1.837 3.483", "Si -0.419 1.837 3.483", "Si -0.393 -1.858 -3.512", "Si -0.393 1.858 -3.512", "Ni 1.848 -1.842 3.128", "Ni 1.848 1.842 3.128"]}, "H bound to a vacancy on the Ni site 4c (number 1)": {"place in the crystal, Å": [-0.21, -2.774, -1.446], "nearest atoms, from there": ["H -1.078 -0.484 0.157", "Si 1.174 1.785 0.637", "Si 1.22 -1.802 0.633", "Ni 2.399 -0.002 -0.561", "Ni -2.393 0.011 -0.593", "Si -0.823 0.009 2.333", "Ni -1.38 -1.8 1.016", "Ni -1.375 1.835 1.038", "Ni -0.608 0.003 -2.463", "Si -1.197 1.869 -1.263", "Si -1.21 -1.882 -1.312", "Ni 1.838 -0.001 1.889", "Ni 1.065 1.863 -1.641", "Ni 1.063 -1.87 -1.648", "Si 1.656 -0.002 -2.834", "Ni 0.42 -1.835 2.869", "Ni 0.418 1.839 2.882", "Ni -3.094 0.006 1.873", "Ni 0.001 -3.665 -0.007", "Ni 0 3.681 -0.006", "Ni 3.482 1.845 1.025", "Ni 3.508 -1.847 1.028", "Si -3.662 1.858 0.656", "Si -3.693 -1.854 0.655", "Si 3.673 -1.845 -1.256", "Si 3.675 1.845 -1.254", "Si -3.276 -0.002 -2.864"]}, "H bound to a vacancy on the Ni site 4c (number 2)": {"place in the crystal, Å": [-0.842, -2.774, -3.926], "nearest atoms, from there": ["H -0.078 1.013 -0.73", "Si -0.567 -1.759 1.13", "Si 2.215 -0.014 -0.335", "Si -0.58 1.817 1.219", "Si -0.148 -0.045 -2.303", "Ni 0.603 0.012 2.329", "Ni -1.419 1.841 -1.012", "Ni -1.413 -1.832 -1.042", "Ni -1.846 0.005 1.844", "Ni 1.031 1.834 -1.593", "Ni 1.699 -1.874 0.844", "Ni 1.039 -1.86 -1.612", "Ni 1.71 1.877 0.857", "Si -2.686 -0.008 -0.388", "Ni 2.399 -0.006 -2.635", "Ni -2.421 -0.006 -2.652", "Ni 3.084 -0.004 1.867", "Ni -0.011 -3.679 -0.002", "Ni -0.01 3.7 0.012", "Ni -3.236 1.849 0.832", "Ni -3.248 -1.848 0.831", "Ni -0.74 -1.833 3.463", "Ni -0.753 1.841 -3.498", "Ni -0.756 1.84 3.506", "Ni -0.77 -1.876 -3.517", "Si 1.849 -1.838 3.118"]}}, "run_times": ["r²SCAN relaxation of the perfect crystal in our DFT code (12 atoms): 24 s on 8 vCPUs (AMD EPYC).", "r²SCAN relaxations from several starts, without symmetry, in our DFT code, 4 runs (72 to 73 atoms): 4,106 to 6,942 s each on 16 vCPUs (AMD EPYC 9755, Intel Xeon).", "r²SCAN search for lower electronic states in our DFT code, 4 runs (72 to 73 atoms): 1,198 to 2,246 s each on 16 vCPUs (AMD EPYC 9755, Intel Xeon 6975P-C, Intel Xeon Platinum 8375C).", "PBEsol stresses of the perfect crystal, for its volume, in our DFT code (12 atoms): 58 s on 8 vCPUs (AMD EPYC).", "PBEsol search for lower electronic states in our DFT code, 2 runs (72 to 73 atoms): 553 to 808 s each on 16 vCPUs (Intel Xeon, Intel Xeon 6975P-C).", "RPBE stresses of the perfect crystal, for its volume, in our DFT code (12 atoms): 58 s on 8 vCPUs (AMD EPYC).", "RPBE search for lower electronic states in our DFT code, 2 runs (72 to 73 atoms): 403 to 1,232 s each on 16 vCPUs (AMD EPYC, Intel Xeon).", "r²SCAN relaxation in our DFT code, 10 runs (192 to 193 atoms): 570 to 1,557 s each on 16 vCPUs (AMD EPYC, AMD EPYC 9R45, Intel Xeon, Intel Xeon 6975P-C, Intel Xeon Platinum 8488C).", "r²SCAN residual resistivity in our DFT code, 11 runs (72 to 193 atoms): 241 to 1,425 s each on 16 vCPUs (AMD EPYC, AMD EPYC 9755, AMD EPYC 9R45, Intel Xeon 6975P-C).", "PBEsol residual resistivity in our DFT code, 4 runs (192 to 193 atoms): 409 to 926 s each on 16 vCPUs (AMD EPYC, AMD EPYC 9755, Intel Xeon, Intel Xeon 6975P-C).", "RPBE residual resistivity in our DFT code, 4 runs (192 to 193 atoms): 614 to 1,391 s each on 16 vCPUs (AMD EPYC 9755, Intel Xeon, Intel Xeon 6975P-C).", "LAK stresses of the perfect crystal, for its volume, in our DFT code (12 atoms): 73 s on 8 vCPUs (AMD EPYC).", "LAK residual resistivity in our DFT code, 4 runs (192 to 193 atoms): 575 to 1,044 s each on 16 vCPUs (AMD EPYC, AMD EPYC 9755, Intel Xeon).", "r²SCAN single point on the perfect supercell in our DFT code, 2 runs (72 to 192 atoms): 26 to 31 s each on 16 vCPUs (AMD EPYC).", "PBEsol single point on the perfect supercell in our DFT code (192 atoms): 29 s on 16 vCPUs (AMD EPYC).", "RPBE single point on the perfect supercell in our DFT code (192 atoms): 29 s on 16 vCPUs (AMD EPYC).", "r²SCAN stresses of the perfect crystal, for its volume, in our DFT code (12 atoms): 62 s on 8 vCPUs (AMD EPYC).", "PBEsol search for lower electronic states in our DFT code, in which at least one calculation stopped for want of memory, 2 runs: 479 to 795 s each on 16 vCPUs (AMD EPYC, AMD EPYC 9755).", "PBEsol search for lower electronic states in our DFT code, 2 runs (72 atoms): 24 to 33 s each on one H100.", "RPBE search for lower electronic states in our DFT code, in which at least one calculation stopped for want of memory, 2 runs: 283 to 391 s each on 16 vCPUs (AMD EPYC 9755, Intel Xeon 6975P-C).", "RPBE search for lower electronic states in our DFT code, 2 runs (72 atoms): 25 to 29 s each on one H100."]}